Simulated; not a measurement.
{"material": "amorphous SiO₂/largely crystalline HfO₂ with an oxide layer of Ta", "family": "dipole layers between amorphous silica and largely crystalline hafnia", "design": {"dopant": "Ta", "codopant": null, "share": 50}, "added_cations_1e14_per_cm2": {"Ta": 7.26}, "method": "Learned potentials made this structure. NEP89 quenched the two films, and PET-MAD relaxed them, and then, with every mass set to 25 u, melted the middle of the stack at 5000 K, held it at 3200 K for 4.5 ps, cooled it to 1400 K in 9 ps and then to 100 K, and relaxed it. r²SCAN at 500 eV (PAW, Γ point, dipole correction) then relaxed it for up to 12 steps, towards 0.12 eV/Å. Atoms tagged 0 stayed where the potentials put them, and those tagged 2 moved as one body. The undoped stacks' and crystalline oxides' values were calculated beforehand in the DFT code, with the same PAW files. A threshold shift is the vacuum step of a blank, which is the same stack with a layer of HfO₂, less this stack's.", "check_against_measurements": "This method missed its check: for six elements, differences between mean shifts were 0.32 V off, where 0.25 was allowed and predicting no change gives 0.44. That supports a large change's direction, and not its size. The other quantities are unchecked.", "limits": "There is no silicon channel, gate metal or fixed charge, and the layer was put at the interface by hand. The potentials have no explicit long-range electrostatics. PET-MAD's energies favour large dipoles more than r²SCAN's do, so it probably exaggerates differences between layers. The slab's free faces can set its gap. The melt's height is fixed by an assumed volume for each oxide, which the added thickness mostly repeats.", "note": "This is one small glass. Its step scatters from glass to glass by 0.6 to 1.2 V, depending on the layer, so only the mean of many is a prediction. A state's shares are as the DFT code divides it among the atoms, and another division would give other shares.", "zero_of_the_shifts": "The blank only adds HfO₂ to HfO₂, which should shift nothing, yet its vacuum step lies 0.26 ± 0.05 V from that of the stack with no layer, for an unknown cause. So the zero of these shifts is unsure by about that much, and those from the blank were mostly more negative than the measured ones. This layer's mean shift is negative from the blank and positive from the stack with no layer, so the calculation doesn't show which way it moves a threshold.", "threshold_shift_of_all_cells_V": {"mean": -0.119, "standard_error": 0.067, "cells": 127, "mean_from_the_stack_with_no_layer": 0.142}, "r2SCAN": {"vacuum_step_hafnia_less_silica_eV": -0.299, "slab_gap_eV": 3.17, "highest_filled_state_shares": {"O": 0.95, "Si": 0.0, "Hf": 0.05, "Ta": 0.0}, "lowest_empty_state_shares": {"O": 0.34, "Si": 0.03, "Hf": 0.0, "Ta": 0.63}, "threshold_shift_V": -1.128, "largest_force_left_eV_per_angstrom": 1.14, "dopants": {"Ta": {"effective_coordination_number": 4.58, "oxygen_bond_angstrom": 1.912, "share_of_its_oxygens_on_Si": 0.37, "share_of_its_oxygens_on_Hf": 0.4}}, "Si_O_Si_bridges": 41, "oxygens_on_one_Si": 14, "O_O_bonds": 0}, "structure_from_the_learned_potentials": {"cell_angstrom": [10.5, 10.5, 30.0], "elements": "O Si Si Si O O O Si O O O Si Si O Si O Si Si Si O Si O O Si O O O Si Si O O O O O Si O O Si O O Si O O O O Si O O Si O O O O Si O Si O O O Si Si O O Si O O O O O O O O O O O O O O O Hf O O O Hf O O O Hf O O Hf O Hf O O O O Hf O O O Hf O O Hf O O Hf Hf Hf O O O Hf O Hf O O O O O Hf Hf Hf Hf O O O Hf Hf O O Hf O O O Hf Hf Hf O Hf O O O O O O Ta Ta O O O O O O O Ta O O O O Ta O O O Ta Ta Ta O O O Ta", "tags": "0011110000011011100100011010011000111010011111001101010011111000110111101221211111121212122121112112222112212112212122121212211112221222112122211111111111111111111111111111", "positions_angstrom": [[3.377, 3.662, 5.992], [4.443, 4.417, 6.976], [6.896, 6.166, 9.171], [4.545, 3.125, 12.759], [9.843, 7.046, 12.077], [0.11, 5.803, 14.251], [4.053, 10.207, 8.441], [3.452, 9.07, 7.438], [10.32, 10.194, 5.806], [0.429, 7.787, 7.089], [9.6, 4.135, 7.303], [4.457, 0.032, 12.543], [5.039, 0.37, 9.56], [0.727, 4.237, 5.348], [7.59, 7.199, 16.993], [4.709, 1.546, 13.001], [0.531, 6.196, 12.751], [1.226, 7.245, 8.437], [0.24, 4.218, 8.422], [8.818, 4.022, 14.565], [5.361, 7.169, 6.92], [0.87, 9.965, 8.26], [9.397, 2.346, 5.315], [9.329, 7.575, 10.632], [0.789, 1.054, 10.256], [4.699, 8.564, 6.534], [5.385, 1.982, 9.45], [9.644, 3.925, 5.717], [10.428, 0.563, 8.936], [4.431, 7.411, 13.808], [8.46, 8.881, 10.962], [4.219, 6.012, 6.853], [7.773, 5.666, 7.948], [6.551, 6.678, 5.928], [2.116, 2.484, 14.06], [0.629, 4.825, 11.872], [10.05, 3.738, 9.775], [0.819, 9.331, 6.76], [5.937, 3.778, 13.348], [2.749, 7.837, 8.276], [1.814, 3.294, 6.195], [8.077, 6.623, 10.173], [3.259, 3.58, 13.614], [1.758, 1.636, 12.709], [10.426, 4.729, 16.658], [10.355, 4.449, 15.121], [6.019, 4.172, 6.583], [0.948, 5.666, 8.533], [7.837, 10.283, 10.501], [6.476, 10.129, 9.636], [9.992, 1.498, 7.682], [8.95, 0.335, 9.505], [1.41, 1.772, 5.784], [5.059, 3.576, 9.737], [2.364, 9.515, 6.31], [7.235, 5.285, 6.438], [3.078, 9.829, 13.11], [7.596, 0.647, 11.863], [0.174, 7.728, 9.695], [9.924, 3.888, 11.354], [0.451, 1.202, 11.848], [4.112, 3.984, 8.501], [5.928, 7.349, 8.448], [10.37, 1.303, 6.101], [6.144, 4.832, 9.809], [9.914, 2.454, 12.04], [1.483, 3.366, 7.793], [5.635, 9.64, 13.2], [4.286, 0.031, 10.955], [8.44, 4.462, 11.795], [4.769, 5.829, 16.661], [8.346, 4.826, 5.322], [2.648, 3.446, 17.126], [3.384, 5.348, 22.868], [10.383, 0.097, 22.865], [8.964, 8.026, 16.636], [6.883, 7.875, 22.677], [5.283, 4.156, 20.991], [4.32, 2.528, 18.878], [3.269, 7.827, 20.556], [0.005, 3.246, 18.537], [1.659, 1.326, 20.958], [1.304, 8.58, 19.821], [10.384, 3.874, 24.253], [0.754, 9.81, 17.458], [8.632, 2.58, 24.625], [8.505, 6.552, 21.084], [1.633, 1.21, 23.147], [1.945, 6.441, 17.314], [5.132, 7.832, 24.633], [3.384, 3.872, 24.25], [8.949, 8.798, 20.043], [5.135, 1.209, 23.147], [10.249, 0.812, 19.348], [1.606, 3.853, 20.341], [6.797, 4.357, 18.865], [3.382, 2.621, 22.664], [8.348, 0.097, 19.44], [5.101, 1.538, 21.024], [1.637, 5.02, 24.684], [3.383, 0.094, 22.862], [8.633, 6.466, 23.165], [1.633, 2.58, 24.618], [9.764, 0.347, 15.034], [1.449, 4.695, 18.395], [8.634, 10.276, 24.681], [10.384, 5.35, 22.872], [6.968, 7.748, 20.438], [10.382, 9.129, 24.26], [1.587, 10.457, 19.383], [1.707, 6.569, 21.095], [5.133, 2.579, 24.619], [10.376, 2.625, 22.666], [8.817, 4.45, 18.171], [5.134, 5.019, 24.683], [10.332, 7.279, 20.447], [10.374, 7.876, 22.678], [8.631, 7.833, 24.639], [7.852, 5.658, 16.71], [6.882, 2.623, 22.665], [3.485, 5.031, 19.116], [8.633, 1.213, 23.15], [6.887, 2.991, 20.547], [5.136, 6.461, 23.161], [6.885, 3.872, 24.253], [8.482, 1.383, 21.047], [5.13, 7.034, 20.987], [7.073, 6.459, 13.436], [4.943, 0.41, 19.337], [3.384, 9.128, 24.256], [6.885, 5.348, 22.869], [1.635, 10.275, 24.678], [10.427, 2.569, 20.447], [5.132, 10.275, 24.679], [1.631, 7.833, 24.631], [8.635, 5.021, 24.685], [5.052, 4.368, 18.008], [3.584, 3.304, 20.67], [6.884, 9.127, 24.259], [3.359, 8.512, 15.792], [1.634, 6.462, 23.161], [6.884, 0.095, 22.865], [3.381, 7.873, 22.676], [4.081, 7.974, 18.666], [8.15, 2.89, 17.005], [2.787, 1.509, 15.184], [10.125, 0.002, 12.51], [2.622, 8.303, 14.042], [3.657, 1.904, 16.859], [8.236, 0.06, 17.338], [7.053, 7.358, 18.488], [0.912, 8.598, 14.842], [2.981, 0.609, 18.089], [6.447, 7.898, 15.932], [3.491, 9.833, 20.307], [6.45, 9.674, 19.943], [10.179, 9.371, 16.117], [6.853, 1.578, 18.963], [10.272, 5.896, 19.008], [4.393, 3.572, 11.219], [1.923, 7.009, 12.813], [7.058, 1.445, 16.741], [7.99, 8.964, 13.897], [0.83, 3.268, 14.605], [7.301, 1.154, 14.812], [8.449, 0.197, 13.585], [6.187, 8.023, 14.103], [3.581, 7.18, 17.116], [8.741, 3.787, 20.25], [5.292, 0.541, 17.182], [5.335, 2.915, 16.509], [7.554, 4.672, 13.4]]}, "structure_after_r2SCAN": {"cell_angstrom": [10.5, 10.5, 30.0], "elements": "O Si Si Si O O O Si O O O Si Si O Si O Si Si Si O Si O O Si O O O Si Si O O O O O Si O O Si O O Si O O O O Si O O Si O O O O Si O Si O O O Si Si O O Si O O O O O O O O O O O O O O O Hf O O O Hf O O O Hf O O Hf O Hf O O O O Hf O O O Hf O O Hf O O Hf Hf Hf O O O Hf O Hf O O O O O Hf Hf Hf Hf O O O Hf Hf O O Hf O O O Hf Hf Hf O Hf O O O O O O Ta Ta O O O O O O O Ta O O O O Ta O O O Ta Ta Ta O O O Ta", "tags": "0011110000011011100100011010011000111010011111001101010011111000110111101221211111121212122121112112222112212112212122121212211112221222112122211111111111111111111111111111", "positions_angstrom": [[3.377, 3.662, 5.992], [4.443, 4.417, 6.976], [6.918, 6.176, 9.178], [4.768, 3.054, 12.784], [9.935, 7.163, 12.086], [-0.344, 5.624, 14.153], [4.053, 10.207, 8.441], [3.452, 9.07, 7.438], [10.32, 10.194, 5.806], [0.429, 7.787, 7.089], [9.6, 4.135, 7.303], [4.501, -0.025, 12.487], [5.054, 0.393, 9.534], [0.727, 4.237, 5.348], [7.633, 6.894, 16.738], [4.866, 1.46, 13.009], [0.448, 6.16, 12.824], [1.226, 7.245, 8.437], [0.24, 4.218, 8.422], [8.946, 3.487, 14.553], [5.361, 7.169, 6.92], [0.87, 9.965, 8.26], [9.397, 2.346, 5.315], [9.347, 7.598, 10.644], [0.799, 1.104, 10.209], [4.699, 8.564, 6.534], [5.437, 1.989, 9.362], [9.644, 3.925, 5.717], [10.428, 0.563, 8.936], [4.412, 7.438, 14.004], [8.439, 8.878, 10.995], [4.219, 6.012, 6.853], [7.773, 5.666, 7.948], [6.551, 6.678, 5.928], [2.27, 2.453, 13.952], [0.627, 4.867, 11.859], [9.991, 3.826, 9.79], [0.819, 9.331, 6.76], [6.127, 3.734, 13.449], [2.749, 7.837, 8.276], [1.814, 3.294, 6.195], [8.114, 6.62, 10.171], [3.46, 3.517, 13.605], [1.849, 1.675, 12.587], [10.439, 4.563, 16.578], [10.336, 4.221, 15.052], [6.019, 4.172, 6.583], [0.948, 5.666, 8.533], [7.836, 10.281, 10.492], [6.472, 10.122, 9.633], [9.992, 1.498, 7.682], [8.962, 0.252, 9.465], [1.41, 1.772, 5.784], [5.11, 3.568, 9.714], [2.364, 9.515, 6.31], [7.235, 5.285, 6.438], [3.125, 9.792, 13.067], [7.64, 0.698, 11.812], [0.174, 7.749, 9.68], [9.884, 3.941, 11.39], [0.492, 1.242, 11.805], [4.112, 3.984, 8.501], [5.928, 7.349, 8.448], [10.37, 1.303, 6.101], [6.168, 4.836, 9.771], [9.955, 2.477, 12.016], [1.483, 3.366, 7.793], [5.701, 9.485, 12.952], [4.259, 0.11, 10.909], [8.475, 4.522, 12.045], [4.814, 5.551, 16.527], [8.346, 4.826, 5.322], [2.736, 3.224, 17.035], [3.414, 5.051, 22.711], [10.413, -0.2, 22.708], [9.0, 7.757, 16.477], [6.913, 7.578, 22.52], [5.292, 3.827, 20.829], [4.334, 2.212, 18.749], [3.308, 7.509, 20.391], [-0.004, 3.026, 18.391], [1.725, 1.055, 20.787], [1.33, 8.308, 19.665], [10.414, 3.577, 24.096], [0.613, 9.602, 17.36], [8.662, 2.283, 24.468], [8.55, 6.25, 20.933], [1.663, 0.914, 22.99], [2.071, 6.159, 17.168], [5.163, 7.536, 24.476], [3.414, 3.576, 24.093], [8.965, 8.531, 19.946], [5.165, 0.913, 22.99], [10.267, 0.556, 19.234], [1.592, 3.569, 20.214], [6.796, 4.095, 18.669], [3.412, 2.325, 22.507], [8.38, -0.181, 19.314], [5.156, 1.202, 20.87], [1.667, 4.724, 24.527], [3.413, -0.202, 22.705], [8.664, 6.169, 23.008], [1.663, 2.283, 24.461], [9.76, 0.45, 14.973], [1.473, 4.451, 18.286], [8.664, 9.98, 24.524], [10.414, 5.053, 22.715], [7.026, 7.402, 20.253], [10.413, 8.833, 24.103], [1.599, 10.183, 19.228], [1.739, 6.282, 20.932], [5.164, 2.282, 24.462], [10.406, 2.328, 22.509], [8.832, 4.269, 18.062], [5.164, 4.722, 24.526], [10.37, 7.022, 20.324], [10.405, 7.58, 22.522], [8.661, 7.537, 24.482], [7.818, 5.384, 16.128], [6.912, 2.326, 22.508], [3.482, 4.735, 19.079], [8.663, 0.916, 22.993], [6.89, 2.705, 20.394], [5.166, 6.165, 23.004], [6.915, 3.575, 24.096], [8.486, 1.102, 20.894], [5.174, 6.739, 20.819], [7.114, 6.473, 13.469], [4.975, 0.097, 19.192], [3.414, 8.832, 24.1], [6.916, 5.052, 22.712], [1.665, 9.978, 24.521], [10.437, 2.306, 20.302], [5.162, 9.978, 24.522], [1.661, 7.537, 24.474], [8.665, 4.724, 24.528], [5.008, 4.113, 17.903], [3.566, 2.992, 20.529], [6.914, 8.831, 24.102], [3.155, 8.523, 15.853], [1.664, 6.166, 23.004], [6.914, -0.202, 22.708], [3.411, 7.576, 22.519], [4.155, 7.627, 18.486], [8.19, 2.648, 16.943], [2.837, 1.374, 15.042], [10.196, 0.007, 12.444], [2.478, 8.368, 14.101], [3.688, 1.636, 16.743], [8.325, -0.202, 17.162], [7.303, 6.791, 18.326], [0.756, 8.724, 14.685], [2.953, 0.328, 17.901], [6.433, 7.785, 15.944], [3.531, 9.51, 20.116], [6.485, 9.304, 19.662], [9.915, 9.379, 16.076], [6.879, 1.267, 18.824], [10.314, 5.653, 18.876], [4.572, 3.511, 11.248], [1.908, 6.781, 13.156], [7.03, 1.275, 16.636], [8.054, 9.008, 14.004], [1.054, 3.325, 14.512], [7.21, 1.03, 14.759], [8.513, 0.203, 13.534], [6.178, 7.97, 14.078], [3.653, 6.969, 16.882], [8.742, 3.52, 20.083], [5.299, 0.265, 17.047], [5.409, 2.638, 16.422], [7.694, 4.667, 13.748]]}, "run_times": ["melt and quench of 2 cells with the learned potential PET-MAD, 64 runs (172 atoms): 2,169 to 5,211 s each on 4 vCPUs (AMD EPYC, Intel Xeon).", "r²SCAN relaxation, 128 runs (172 atoms): 123 to 933 s each on 16 vCPUs (AMD EPYC, Intel Xeon).", "HSE06 single point, 4 runs (172 atoms): 501 to 856 s each on 16 vCPUs (AMD EPYC, Intel Xeon)."]}